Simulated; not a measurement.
{"formula": "Li2SrSiO4", "space_group": "P3_121", "property": "Bader charges", "method": {"name": "r²SCAN, with Bader's analysis of the density", "program": "our DFT code", "known_error": "In our tests on over 100 crystals, our DFT code's and VASP's mean charges of an element differed by 0.01 e in the median, and by about 0.3 e at most, in perchlorates, where our DFT code's match a calculation with all the electrons."}, "notes": ["A Bader charge is not an oxidation state: in a salt it's usually smaller, and in an alloy it also counts how the atoms share the space.", "Our own script averages the atoms' charges, and gives any maximum of the density on a bond between two like atoms of a non-metal or metalloid to those atoms.", "The remaining notes are on the crystal's structure and ground state.", "The gap in r²SCAN is typically 20 to 30% too narrow, by our tests."], "values": {"mean_charges_e": {"Li": 0.89, "Sr": 1.62, "Si": 3.29, "O": -1.67}, "mean_basin_volumes_Å3": {"Li": 3.0, "Sr": 16.4, "Si": 2.8, "O": 16.3}}, "structure": {"cell": {"a": 5.014, "c": 12.435}, "sites": [["Li", "6c", 0.0724, 0.4093, 0.4208], ["Sr", "3a", 0.4178, 0, "1/3"], ["Si", "3b", 0.2778, 0, "5/6"], ["O", "6c", 0.0352, 0.4856, 0.0602], ["O", "6c", 0.0679, 0.7612, 0.4963]], "relaxed_in": "r²SCAN", "starting_structure": "a calculated one from the Materials Project"}, "ground_state": {"method": "r²SCAN", "program": "our DFT code", "energy_above_hull_meV_per_atom": 0, "magnetic_order": "none"}, "run_times": {"this_property": ["Our DFT code, r²SCAN single point with Bader charges (24 atoms, 144 k-points): 30 s on 4 vCPUs (AMD EPYC)."]}}